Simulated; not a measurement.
{"material": "amorphous Tm₀.₉Ti₀.₁O₁.₅₅ on 4H-SiC", "family": "amorphous insulators on GaN and silicon carbide", "design": {"channel": "4H-SiC", "host": "Tm", "guest": "Ti", "share": 0.1, "nitrogen": 0}, "what": "one periodic stack of amorphous Tm₀.₉Ti₀.₁O₁.₅₅ and 4H-SiC(0001), with two interfaces", "formula": "Ti4Tm32C120H24O68Si120", "method": "Quenched from the melt with the learned potential PET-MAD, and partly relaxed in r²SCAN (our DFT code) with the channel's inner planes held. The barriers use this stack's line-up, HSE06 edges for the channel, and dielectric-dependent PBE0 edges for the vibrating glass. The channel is two mirrored halves, whose backs are capped with hydrogen and face each other across a gap.", "check_against_measurements": {"summary": "Barriers for holes were compared with 18 photoemission values from three groups, mostly of simple oxides on GaN. A change of insulator within one group's values was 0.63 eV off, against 1.03 eV for predicting no change, but among the metal oxides alone it was hardly better than predicting no change. Barriers for electrons failed the same check (1.6 eV off, no better than no change), and oxynitrides, the interface's own dipole and the other properties are unchecked.", "properties": {"barrier for holes": {"bar": "missed, with an error in a change of 0.63 eV, where 0.5 was allowed and predicting no change gives 1.03", "least_change_taken_as_resolved": "0.65 eV"}}, "failed": {"barrier for electrons": "an error in a change of 1.63 eV, against a bar of 0.50 and 1.60 for predicting no change"}}, "known_limit": "Against 12 measured cases on GaN and SiC, ten of this method's conduction edges were within about 0.8 eV, as often high as low. MgO's was about 3 eV too low, and that of an oxide of Al and Ti 1.5 eV too high. So a change in the barrier for electrons between insulators was no better than predicting none. Where our DFT code holds a lanthanide's 4f shell in the core, it uses pslibrary's PAW files with an added f projector. That projector was set by agreement with VASP, so a repeat in VASP isn't wholly independent.", "caveats": ["The learned potential treated Tm as Lu. DFT has Tm with its 4f shell in the core, so the edges leave out any 4f levels.", "By our own rule, a cell is partly crystallised if its cations' strongest Bragg peak is over half a perfect crystal's. Glassy ones have 0.15 to 0.4 of it, and some lie between.", "The hybrid's gaps of these glasses can miss those of real films by about 2 eV either way. Silica's is 9.9 eV against a measured 8.9 (Afanas'ev and Stesmans, 2000), and MgO's barriers on GaN are 2.3 eV for holes and 0.1 for electrons, against a measured 1.2 and 2.8 (Supardan and colleagues, 2019)."], "quench_ps": 13.8, "partly_crystallised": false, "strongest_bragg_peak_of_the_cations": 0.364, "barriers_ev": {"electrons": 0.024, "holes": 2.503}, "r2scan_gap_at_one_k_point_ev": 1.956, "largest_force_left_ev_angstrom": 0.047, "structure_from_learned_potential": {"lattice_angstrom": [[9.228, 5.328, 0.0], [-9.228, 5.328, 0.0], [0.0, 0.0, 44.502]], "sites_fractional": [["Si", 0.003, 0.4976, 0.6167], ["Si", 0.1681, 0.8346, 0.6144], ["Si", 0.0034, 0.0011, 0.6161], ["Si", 0.1674, 0.3299, 0.6145], ["Si", 0.3337, 0.6663, 0.6169], ["Si", 0.3338, 0.1699, 0.6138], ["Si", 0.5052, 0.5082, 0.6162], ["Si", 0.6722, 0.8372, 0.6183], ["Si", 0.5011, 0.0051, 0.616], ["Si", 0.6646, 0.3381, 0.6164], ["Si", 0.8399, 0.6688, 0.6164], ["Si", 0.8322, 0.1688, 0.6165], ["C", 0.1681, 0.6664, 0.6021], ["C", 0.3347, 0.0017, 0.6011], ["C", 0.1664, 0.165, 0.6003], ["C", 0.3354, 0.5022, 0.602], ["C", 0.5025, 0.8352, 0.6038], ["C", 0.5008, 0.3388, 0.6014], ["C", 0.6729, 0.6722, 0.6025], ["C", 0.8353, 0.0025, 0.6028], ["C", 0.6669, 0.1709, 0.602], ["C", 0.8362, 0.5006, 0.6027], ["C", 0.0019, 0.8347, 0.6013], ["C", 0.0001, 0.3324, 0.6017], ["Si", 0.1668, 0.6662, 0.5594], ["Si", 0.3336, 0.0002, 0.5589], ["Si", 0.1661, 0.166, 0.5586], ["Si", 0.3339, 0.5006, 0.5594], ["Si", 0.5006, 0.8335, 0.5601], ["Si", 0.5003, 0.3347, 0.5591], ["Si", 0.668, 0.668, 0.5597], ["Si", 0.8334, 0.0002, 0.5598], ["Si", 0.6667, 0.1676, 0.5595], ["Si", 0.8338, 0.4999, 0.5597], ["Si", 0.9999, 0.8335, 0.5591], ["Si", 0.9995, 0.333, 0.5593], ["C", 0.1667, 0.5, 0.5452], ["C", 0.3333, 0.8333, 0.5452], ["C", 0.1667, 1.0, 0.5452], ["C", 0.3333, 0.3333, 0.5452], ["C", 0.5, 0.6667, 0.5452], ["C", 0.5, 0.1667, 0.5452], ["C", 0.6667, 0.5, 0.5452], ["C", 0.8333, 0.8333, 0.5452], ["C", 0.6667, 1.0, 0.5452], ["C", 0.8333, 0.3333, 0.5452], ["C", 0.0, 0.6667, 0.5452], ["C", 0.0, 0.1667, 0.5452], ["Si", 0.1667, 0.5, 0.5026], ["Si", 0.3333, 0.8333, 0.5026], ["Si", 0.1667, 1.0, 0.5026], ["Si", 0.3333, 0.3333, 0.5026], ["Si", 0.5, 0.6667, 0.5026], ["Si", 0.5, 0.1667, 0.5026], ["Si", 0.6667, 0.5, 0.5026], ["Si", 0.8333, 0.8333, 0.5026], ["Si", 0.6667, 1.0, 0.5026], ["Si", 0.8333, 0.3333, 0.5026], ["Si", 0.0, 0.6667, 0.5026], ["Si", 0.0, 0.1667, 0.5026], ["C", 0.1667, 0.6667, 0.4885], ["C", 0.3333, 0.0, 0.4885], ["C", 0.1667, 0.1667, 0.4885], ["C", 0.3333, 0.5, 0.4885], ["C", 0.5, 0.8333, 0.4885], ["C", 0.5, 0.3333, 0.4885], ["C", 0.6667, 0.6667, 0.4885], ["C", 0.8333, 0.0, 0.4885], ["C", 0.6667, 0.1667, 0.4885], ["C", 0.8333, 0.5, 0.4885], ["C", 0.0, 0.8333, 0.4885], ["C", 0.0, 0.3333, 0.4885], ["Si", 0.1667, 0.6667, 0.4461], ["Si", 0.3333, 0.0, 0.4461], ["Si", 0.1667, 0.1667, 0.4461], ["Si", 0.3333, 0.5, 0.4461], ["Si", 0.5, 0.8333, 0.4461], ["Si", 0.5, 0.3333, 0.4461], ["Si", 0.6667, 0.6667, 0.4461], ["Si", 0.8333, 0.0, 0.4461], ["Si", 0.6667, 0.1667, 0.4461], ["Si", 0.8333, 0.5, 0.4461], ["Si", 0.0, 0.8333, 0.4461], ["Si", 0.0, 0.3333, 0.4461], ["C", 1.0, 0.5, 0.432], ["C", 0.1667, 0.8333, 0.432], ["C", 0.0, 0.0, 0.432], ["C", 0.1667, 0.3333, 0.432], ["C", 0.3333, 0.6667, 0.432], ["C", 0.3333, 0.1667, 0.432], ["C", 0.5, 0.5, 0.432], ["C", 0.6667, 0.8333, 0.432], ["C", 0.5, 1.0, 0.432], ["C", 0.6667, 0.3333, 0.432], ["C", 0.8333, 0.6667, 0.432], ["C", 0.8333, 0.1667, 0.432], ["Si", 1.0, 0.5, 0.3895], ["Si", 0.1667, 0.8333, 0.3895], ["Si", 0.0, 0.0, 0.3895], ["Si", 0.1667, 0.3333, 0.3895], ["Si", 0.3333, 0.6667, 0.3895], ["Si", 0.3333, 0.1667, 0.3895], ["Si", 0.5, 0.5, 0.3895], ["Si", 0.6667, 0.8333, 0.3895], ["Si", 0.5, 1.0, 0.3895], ["Si", 0.6667, 0.3333, 0.3895], ["Si", 0.8333, 0.6667, 0.3895], ["Si", 0.8333, 0.1667, 0.3895], ["C", 0.1667, 0.6667, 0.3753], ["C", 0.3333, 0.0, 0.3753], ["C", 0.1667, 0.1667, 0.3753], ["C", 0.3333, 0.5, 0.3753], ["C", 0.5, 0.8333, 0.3753], ["C", 0.5, 0.3333, 0.3753], ["C", 0.6667, 0.6667, 0.3753], ["C", 0.8333, 0.0, 0.3753], ["C", 0.6667, 0.1667, 0.3753], ["C", 0.8333, 0.5, 0.3753], ["C", 0.0, 0.8333, 0.3753], ["C", 0.0, 0.3333, 0.3753], ["H", 0.1667, 0.6667, 0.3513], ["H", 0.3333, 0.0, 0.3513], ["H", 0.1667, 0.1667, 0.3513], ["H", 0.3333, 0.5, 0.3513], ["H", 0.5, 0.8333, 0.3513], ["H", 0.5, 0.3333, 0.3513], ["H", 0.6667, 0.6667, 0.3513], ["H", 0.8333, 0.0, 0.3513], ["H", 0.6667, 0.1667, 0.3513], ["H", 0.8333, 0.5, 0.3513], ["H", 0.0, 0.8333, 0.3513], ["H", 0.0, 0.3333, 0.3513], ["Si", 0.0024, 0.5065, 0.9995], ["Si", 0.166, 0.8351, 0.9997], ["Si", 0.9988, 0.0016, 0.001], ["Si", 0.1699, 0.3414, 0.0008], ["Si", 0.3327, 0.6721, 0.9989], ["Si", 0.3292, 0.1706, 0.9999], ["Si", 0.5, 0.5053, 1.0], ["Si", 0.6638, 0.8379, 0.999], ["Si", 0.4986, 0.0047, 0.9998], ["Si", 0.666, 0.3394, 0.9994], ["Si", 0.8309, 0.6731, 0.9991], ["Si", 0.8384, 0.1693, 0.9999], ["C", 0.167, 0.6708, 0.0143], ["C", 0.3313, 0.0034, 0.0137], ["C", 0.1646, 0.1708, 0.0145], ["C", 0.3352, 0.5068, 0.0144], ["C", 0.4984, 0.8382, 0.0136], ["C", 0.4987, 0.3361, 0.0136], ["C", 0.6657, 0.6714, 0.0142], ["C", 0.8327, 0.0015, 0.0146], ["C", 0.6686, 0.1717, 0.013], ["C", 0.8332, 0.5051, 0.013], ["C", 0.0, 0.8352, 0.0139], ["C", 0.0014, 0.339, 0.0138], ["Si", 0.1669, 0.6674, 0.0565], ["Si", 0.3328, 0.0003, 0.0563], ["Si", 0.1663, 0.1674, 0.0567], ["Si", 0.3339, 0.5016, 0.0566], ["Si", 0.4996, 0.8339, 0.0562], ["Si", 0.4998, 0.3337, 0.0563], ["Si", 0.6665, 0.6676, 0.0563], ["Si", 0.833, 0.0, 0.0567], ["Si", 0.667, 0.1675, 0.056], ["Si", 0.8332, 0.5009, 0.0561], ["Si", 0.9999, 0.8332, 0.0565], ["Si", 0.0002, 0.3344, 0.0564], ["C", 0.1667, 0.5, 0.0706], ["C", 0.3333, 0.8333, 0.0706], ["C", 0.1667, 1.0, 0.0706], ["C", 0.3333, 0.3333, 0.0706], ["C", 0.5, 0.6667, 0.0706], ["C", 0.5, 0.1667, 0.0706], ["C", 0.6667, 0.5, 0.0706], ["C", 0.8333, 0.8333, 0.0706], ["C", 0.6667, 1.0, 0.0706], ["C", 0.8333, 0.3333, 0.0706], ["C", 0.0, 0.6667, 0.0706], ["C", 0.0, 0.1667, 0.0706], ["Si", 0.1667, 0.5, 0.1132], ["Si", 0.3333, 0.8333, 0.1132], ["Si", 0.1667, 1.0, 0.1132], ["Si", 0.3333, 0.3333, 0.1132], ["Si", 0.5, 0.6667, 0.1132], ["Si", 0.5, 0.1667, 0.1132], ["Si", 0.6667, 0.5, 0.1132], ["Si", 0.8333, 0.8333, 0.1132], ["Si", 0.6667, 1.0, 0.1132], ["Si", 0.8333, 0.3333, 0.1132], ["Si", 0.0, 0.6667, 0.1132], ["Si", 0.0, 0.1667, 0.1132], ["C", 0.1667, 0.6667, 0.1273], ["C", 0.3333, 0.0, 0.1273], ["C", 0.1667, 0.1667, 0.1273], ["C", 0.3333, 0.5, 0.1273], ["C", 0.5, 0.8333, 0.1273], ["C", 0.5, 0.3333, 0.1273], ["C", 0.6667, 0.6667, 0.1273], ["C", 0.8333, 0.0, 0.1273], ["C", 0.6667, 0.1667, 0.1273], ["C", 0.8333, 0.5, 0.1273], ["C", 0.0, 0.8333, 0.1273], ["C", 0.0, 0.3333, 0.1273], ["Si", 0.1667, 0.6667, 0.1697], ["Si", 0.3333, 0.0, 0.1697], ["Si", 0.1667, 0.1667, 0.1697], ["Si", 0.3333, 0.5, 0.1697], ["Si", 0.5, 0.8333, 0.1697], ["Si", 0.5, 0.3333, 0.1697], ["Si", 0.6667, 0.6667, 0.1697], ["Si", 0.8333, 0.0, 0.1697], ["Si", 0.6667, 0.1667, 0.1697], ["Si", 0.8333, 0.5, 0.1697], ["Si", 0.0, 0.8333, 0.1697], ["Si", 0.0, 0.3333, 0.1697], ["C", 1.0, 0.5, 0.1838], ["C", 0.1667, 0.8333, 0.1838], ["C", 0.0, 0.0, 0.1838], ["C", 0.1667, 0.3333, 0.1838], ["C", 0.3333, 0.6667, 0.1838], ["C", 0.3333, 0.1667, 0.1838], ["C", 0.5, 0.5, 0.1838], ["C", 0.6667, 0.8333, 0.1838], ["C", 0.5, 1.0, 0.1838], ["C", 0.6667, 0.3333, 0.1838], ["C", 0.8333, 0.6667, 0.1838], ["C", 0.8333, 0.1667, 0.1838], ["Si", 1.0, 0.5, 0.2263], ["Si", 0.1667, 0.8333, 0.2263], ["Si", 0.0, 0.0, 0.2263], ["Si", 0.1667, 0.3333, 0.2263], ["Si", 0.3333, 0.6667, 0.2263], ["Si", 0.3333, 0.1667, 0.2263], ["Si", 0.5, 0.5, 0.2263], ["Si", 0.6667, 0.8333, 0.2263], ["Si", 0.5, 1.0, 0.2263], ["Si", 0.6667, 0.3333, 0.2263], ["Si", 0.8333, 0.6667, 0.2263], ["Si", 0.8333, 0.1667, 0.2263], ["C", 0.1667, 0.6667, 0.2405], ["C", 0.3333, 0.0, 0.2405], ["C", 0.1667, 0.1667, 0.2405], ["C", 0.3333, 0.5, 0.2405], ["C", 0.5, 0.8333, 0.2405], ["C", 0.5, 0.3333, 0.2405], ["C", 0.6667, 0.6667, 0.2405], ["C", 0.8333, 0.0, 0.2405], ["C", 0.6667, 0.1667, 0.2405], ["C", 0.8333, 0.5, 0.2405], ["C", 0.0, 0.8333, 0.2405], ["C", 0.0, 0.3333, 0.2405], ["H", 0.1667, 0.6667, 0.2645], ["H", 0.3333, 0.0, 0.2645], ["H", 0.1667, 0.1667, 0.2645], ["H", 0.3333, 0.5, 0.2645], ["H", 0.5, 0.8333, 0.2645], ["H", 0.5, 0.3333, 0.2645], ["H", 0.6667, 0.6667, 0.2645], ["H", 0.8333, 0.0, 0.2645], ["H", 0.6667, 0.1667, 0.2645], ["H", 0.8333, 0.5, 0.2645], ["H", 0.0, 0.8333, 0.2645], ["H", 0.0, 0.3333, 0.2645], ["Tm", 0.5855, 0.3363, 0.8176], ["O", 0.856, 0.6696, 0.6535], ["O", 0.2096, 0.8487, 0.8997], ["O", 0.1652, 0.8336, 0.6515], ["O", 0.2356, 0.8368, 0.7076], ["Tm", 0.7373, 0.4899, 0.7458], ["O", 0.8095, 0.2862, 0.9009], ["O", 0.1691, 0.8319, 0.9619], ["O", 0.5098, 0.067, 0.9], ["O", 0.3754, 0.6165, 0.8562], ["Tm", 0.0171, 0.4341, 0.8837], ["O", 0.8953, 0.6741, 0.7158], ["O", 0.3837, 0.1607, 0.8243], ["O", 0.7777, 0.6733, 0.7735], ["Tm", 0.9655, 0.8507, 0.7466], ["O", 0.8927, 0.4419, 0.7857], ["O", 0.8194, 0.1653, 0.6535], ["O", 0.4389, 0.1533, 0.7042], ["O", 0.4263, 0.9302, 0.7669], ["O", 0.2936, 0.3693, 0.7086], ["O", 0.2155, 0.6083, 0.9088], ["O", 0.2293, 0.1003, 0.7616], ["Tm", 0.6904, 0.1837, 0.9397], ["O", 0.323, 0.6695, 0.9624], ["O", 0.1086, 0.976, 0.8509], ["O", 0.8466, 0.1676, 0.9635], ["Tm", 0.8711, 0.0314, 0.6841], ["Tm", 0.6043, 0.6625, 0.8674], ["Tm", 0.5342, 0.9566, 0.8083], ["Tm", 0.3319, 0.5124, 0.9322], ["O", 0.9457, 0.0444, 0.9044], ["Tm", 0.8231, 0.8688, 0.9334], ["O", 0.4962, 0.0182, 0.9629], ["Tm", 0.4301, 0.1215, 0.7508], ["O", 0.0273, 0.2936, 0.7648], ["O", 0.5979, 0.7913, 0.7986], ["Ti", 0.7707, 0.7856, 0.8028], ["O", 0.6834, 0.8409, 0.6559], ["Ti", 0.9545, 0.3567, 0.7344], ["O", 0.5352, 0.5002, 0.8287], ["Ti", 0.1137, 0.6663, 0.9337], ["O", 0.3275, 0.6597, 0.6547], ["O", 0.1679, 0.3191, 0.6504], ["Tm", 0.1279, 0.1729, 0.9351], ["O", 0.3122, 0.166, 0.9633], ["Tm", 0.33, 0.0473, 0.8664], ["O", 0.822, 0.6822, 0.9622], ["Tm", 0.4511, 0.348, 0.6824], ["Tm", 0.2531, 0.7287, 0.7488], ["O", 0.4988, 0.0141, 0.6528], ["O", 0.7905, 0.7082, 0.9001], ["O", 0.6495, 0.3419, 0.6531], ["O", 0.9642, 0.5927, 0.9078], ["Tm", 0.3419, 0.5046, 0.8177], ["Tm", 0.0876, 0.1699, 0.8689], ["Tm", 0.6638, 0.1933, 0.6825], ["Tm", 0.0269, 0.6602, 0.6825], ["O", 0.0138, 0.525, 0.9627], ["O", 0.5066, 0.5306, 0.9053], ["Ti", 0.0484, 0.6068, 0.8027], ["Tm", 0.1665, 0.0819, 0.8076], ["O", 0.6185, 0.8738, 0.8776], ["O", 0.7796, 0.8553, 0.7201], ["O", 0.3796, 0.8989, 0.8433], ["O", 0.329, 0.1721, 0.6503], ["O", 0.0882, 0.537, 0.7196], ["O", 0.0154, 0.5977, 0.8441], ["O", 0.8115, 0.7453, 0.8395], ["Tm", 0.434, 0.8424, 0.685], ["O", 0.0099, 0.9985, 0.653], ["O", 0.5203, 0.5278, 0.6531], ["O", 0.9916, 0.2547, 0.7067], ["O", 0.6661, 0.3467, 0.9616], ["O", 0.7239, 0.0711, 0.7779], ["O", 0.1825, 0.3506, 0.9642], ["Tm", 0.3856, 0.7906, 0.8811], ["O", 0.641, 0.0059, 0.7055], ["Tm", 0.6678, 0.5217, 0.9323], ["O", 0.2589, 0.1386, 0.9022], ["Tm", 0.8788, 0.2388, 0.8035], ["O", 0.2089, 0.5949, 0.7932], ["O", 0.6619, 0.843, 0.9628], ["Tm", 0.7121, 0.6795, 0.6859], ["O", 0.9319, 0.2318, 0.8515], ["O", 0.9979, 0.9951, 0.9642], ["O", 0.0609, 0.0259, 0.7118], ["Tm", 0.9789, 0.7555, 0.8722], ["Tm", 0.2097, 0.0089, 0.6815], ["O", 0.1494, 0.3398, 0.901], ["Tm", 0.6305, 0.8936, 0.7456], ["O", 0.6661, 0.178, 0.8296], ["Tm", 0.1459, 0.2179, 0.7372], ["O", 0.0167, 0.4953, 0.6539], ["O", 0.7774, 0.3275, 0.7231], ["O", 0.5694, 0.3176, 0.7717], ["O", 0.1849, 0.2767, 0.8229], ["O", 0.6053, 0.4935, 0.7125], ["Tm", 0.1896, 0.4604, 0.6825], ["O", 0.9356, 0.9518, 0.7891], ["Tm", 0.7119, 0.1075, 0.8717], ["Tm", 0.3299, 0.0175, 0.9339], ["O", 0.0815, 0.7544, 0.7768], ["O", 0.4267, 0.7278, 0.7252], ["O", 0.5018, 0.5059, 0.9633]]}, "structure_after_r2scan": {"lattice_angstrom": [[9.228, 5.328, 0.0], [-9.228, 5.328, 0.0], [0.0, 0.0, 44.502]], "sites_fractional": [["Si", 0.0029, 0.4941, 0.6167], ["Si", 0.168, 0.8311, 0.6146], ["Si", 0.0034, 0.9988, 0.6157], ["Si", 0.1679, 0.3279, 0.6145], ["Si", 0.3332, 0.6639, 0.6168], ["Si", 0.3323, 0.1658, 0.6135], ["Si", 0.5033, 0.5043, 0.6161], ["Si", 0.672, 0.8335, 0.6181], ["Si", 0.5008, 0.0015, 0.6155], ["Si", 0.6636, 0.3348, 0.6165], ["Si", 0.8393, 0.6656, 0.6163], ["Si", 0.832, 0.1652, 0.6164], ["C", 0.1675, 0.6638, 0.6021], ["C", 0.334, 0.9984, 0.6011], ["C", 0.1662, 0.1632, 0.6001], ["C", 0.3349, 0.5001, 0.602], ["C", 0.5024, 0.8322, 0.6036], ["C", 0.4997, 0.3355, 0.6015], ["C", 0.672, 0.6682, 0.6026], ["C", 0.835, 0.9996, 0.6027], ["C", 0.667, 0.1684, 0.6021], ["C", 0.8358, 0.4975, 0.6029], ["C", 0.002, 0.832, 0.6015], ["C", 0.0001, 0.3294, 0.6018], ["Si", 0.1667, 0.6658, 0.5594], ["Si", 0.3333, 0.9995, 0.5589], ["Si", 0.166, 0.1657, 0.5586], ["Si", 0.3338, 0.5003, 0.5594], ["Si", 0.5006, 0.8328, 0.56], ["Si", 0.5, 0.3341, 0.5592], ["Si", 0.6678, 0.6672, 0.5597], ["Si", 0.8335, 0.9998, 0.5598], ["Si", 0.6668, 0.1673, 0.5595], ["Si", 0.8338, 0.4993, 0.5598], ["Si", 0.0001, 0.8331, 0.5592], ["Si", 0.9995, 0.3324, 0.5594], ["C", 0.1667, 0.5, 0.5452], ["C", 0.3333, 0.8333, 0.5452], ["C", 0.1667, 1.0, 0.5452], ["C", 0.3333, 0.3333, 0.5452], ["C", 0.5, 0.6667, 0.5452], ["C", 0.5, 0.1667, 0.5452], ["C", 0.6667, 0.5, 0.5452], ["C", 0.8333, 0.8333, 0.5452], ["C", 0.6667, 1.0, 0.5452], ["C", 0.8333, 0.3333, 0.5452], ["C", 0.0, 0.6667, 0.5452], ["C", 0.0, 0.1667, 0.5452], ["Si", 0.1667, 0.5, 0.5026], ["Si", 0.3333, 0.8333, 0.5026], ["Si", 0.1667, 1.0, 0.5026], ["Si", 0.3333, 0.3333, 0.5026], ["Si", 0.5, 0.6667, 0.5026], ["Si", 0.5, 0.1667, 0.5026], ["Si", 0.6667, 0.5, 0.5026], ["Si", 0.8333, 0.8333, 0.5026], ["Si", 0.6667, 1.0, 0.5026], ["Si", 0.8333, 0.3333, 0.5026], ["Si", 0.0, 0.6667, 0.5026], ["Si", 0.0, 0.1667, 0.5026], ["C", 0.1667, 0.6667, 0.4885], ["C", 0.3333, 0.0, 0.4885], ["C", 0.1667, 0.1667, 0.4885], ["C", 0.3333, 0.5, 0.4885], ["C", 0.5, 0.8333, 0.4885], ["C", 0.5, 0.3333, 0.4885], ["C", 0.6667, 0.6667, 0.4885], ["C", 0.8333, 0.0, 0.4885], ["C", 0.6667, 0.1667, 0.4885], ["C", 0.8333, 0.5, 0.4885], ["C", 0.0, 0.8333, 0.4885], ["C", 0.0, 0.3333, 0.4885], ["Si", 0.1667, 0.6667, 0.4461], ["Si", 0.3333, 0.0, 0.4461], ["Si", 0.1667, 0.1667, 0.4461], ["Si", 0.3333, 0.5, 0.4461], ["Si", 0.5, 0.8333, 0.4461], ["Si", 0.5, 0.3333, 0.4461], ["Si", 0.6667, 0.6667, 0.4461], ["Si", 0.8333, 0.0, 0.4461], ["Si", 0.6667, 0.1667, 0.4461], ["Si", 0.8333, 0.5, 0.4461], ["Si", 0.0, 0.8333, 0.4461], ["Si", 0.0, 0.3333, 0.4461], ["C", 1.0, 0.5, 0.432], ["C", 0.1667, 0.8333, 0.432], ["C", 0.0, 0.0, 0.432], ["C", 0.1667, 0.3333, 0.432], ["C", 0.3333, 0.6667, 0.432], ["C", 0.3333, 0.1667, 0.432], ["C", 0.5, 0.5, 0.432], ["C", 0.6667, 0.8333, 0.432], ["C", 0.5, 1.0, 0.432], ["C", 0.6667, 0.3333, 0.432], ["C", 0.8333, 0.6667, 0.432], ["C", 0.8333, 0.1667, 0.432], ["Si", 1.0, 0.5, 0.3895], ["Si", 0.1667, 0.8333, 0.3895], ["Si", 0.0, 0.0, 0.3895], ["Si", 0.1667, 0.3333, 0.3895], ["Si", 0.3333, 0.6667, 0.3895], ["Si", 0.3333, 0.1667, 0.3895], ["Si", 0.5, 0.5, 0.3895], ["Si", 0.6667, 0.8333, 0.3895], ["Si", 0.5, 1.0, 0.3895], ["Si", 0.6667, 0.3333, 0.3895], ["Si", 0.8333, 0.6667, 0.3895], ["Si", 0.8333, 0.1667, 0.3895], ["C", 0.1667, 0.6667, 0.3753], ["C", 0.3333, 0.0, 0.3753], ["C", 0.1667, 0.1667, 0.3753], ["C", 0.3333, 0.5, 0.3753], ["C", 0.5, 0.8333, 0.3753], ["C", 0.5, 0.3333, 0.3753], ["C", 0.6667, 0.6667, 0.3753], ["C", 0.8333, 0.0, 0.3753], ["C", 0.6667, 0.1667, 0.3753], ["C", 0.8333, 0.5, 0.3753], ["C", 0.0, 0.8333, 0.3753], ["C", 0.0, 0.3333, 0.3753], ["H", 0.1667, 0.6667, 0.3513], ["H", 0.3333, 0.0, 0.3513], ["H", 0.1667, 0.1667, 0.3513], ["H", 0.3333, 0.5, 0.3513], ["H", 0.5, 0.8333, 0.3513], ["H", 0.5, 0.3333, 0.3513], ["H", 0.6667, 0.6667, 0.3513], ["H", 0.8333, 0.0, 0.3513], ["H", 0.6667, 0.1667, 0.3513], ["H", 0.8333, 0.5, 0.3513], ["H", 0.0, 0.8333, 0.3513], ["H", 0.0, 0.3333, 0.3513], ["Si", 0.0003, 0.5021, 0.0], ["Si", 0.1642, 0.8308, 1.0], ["Si", 0.9963, 0.9973, 0.0009], ["Si", 0.1687, 0.3376, 0.0008], ["Si", 0.3305, 0.6681, 0.9989], ["Si", 0.3274, 0.1663, 0.9997], ["Si", 0.4996, 0.5019, 0.0002], ["Si", 0.6615, 0.8341, 0.9991], ["Si", 0.4971, 0.0009, 1.0], ["Si", 0.665, 0.3354, 0.9996], ["Si", 0.8297, 0.67, 0.9993], ["Si", 0.8378, 0.166, 0.0], ["C", 0.1654, 0.6672, 0.0144], ["C", 0.33, 0.0001, 0.0136], ["C", 0.1629, 0.167, 0.0143], ["C", 0.3343, 0.5034, 0.0142], ["C", 0.4966, 0.8346, 0.0136], ["C", 0.4973, 0.3325, 0.0134], ["C", 0.6647, 0.6687, 0.0142], ["C", 0.8309, 0.998, 0.0144], ["C", 0.6677, 0.1684, 0.013], ["C", 0.8317, 0.5021, 0.013], ["C", 0.999, 0.8322, 0.0138], ["C", 0.0006, 0.3357, 0.0139], ["Si", 0.1667, 0.6668, 0.0565], ["Si", 0.3325, 0.9997, 0.0563], ["Si", 0.1659, 0.1666, 0.0566], ["Si", 0.3338, 0.5011, 0.0565], ["Si", 0.4992, 0.8332, 0.0562], ["Si", 0.4994, 0.3329, 0.0562], ["Si", 0.6663, 0.6672, 0.0563], ["Si", 0.8326, 0.9993, 0.0566], ["Si", 0.667, 0.167, 0.0561], ["Si", 0.8329, 0.5005, 0.0561], ["Si", 0.9997, 0.8327, 0.0565], ["Si", 0.0002, 0.3338, 0.0565], ["C", 0.1667, 0.5, 0.0706], ["C", 0.3333, 0.8333, 0.0706], ["C", 0.1667, 1.0, 0.0706], ["C", 0.3333, 0.3333, 0.0706], ["C", 0.5, 0.6667, 0.0706], ["C", 0.5, 0.1667, 0.0706], ["C", 0.6667, 0.5, 0.0706], ["C", 0.8333, 0.8333, 0.0706], ["C", 0.6667, 1.0, 0.0706], ["C", 0.8333, 0.3333, 0.0706], ["C", 0.0, 0.6667, 0.0706], ["C", 0.0, 0.1667, 0.0706], ["Si", 0.1667, 0.5, 0.1132], ["Si", 0.3333, 0.8333, 0.1132], ["Si", 0.1667, 1.0, 0.1132], ["Si", 0.3333, 0.3333, 0.1132], ["Si", 0.5, 0.6667, 0.1132], ["Si", 0.5, 0.1667, 0.1132], ["Si", 0.6667, 0.5, 0.1132], ["Si", 0.8333, 0.8333, 0.1132], ["Si", 0.6667, 1.0, 0.1132], ["Si", 0.8333, 0.3333, 0.1132], ["Si", 0.0, 0.6667, 0.1132], ["Si", 0.0, 0.1667, 0.1132], ["C", 0.1667, 0.6667, 0.1273], ["C", 0.3333, 0.0, 0.1273], ["C", 0.1667, 0.1667, 0.1273], ["C", 0.3333, 0.5, 0.1273], ["C", 0.5, 0.8333, 0.1273], ["C", 0.5, 0.3333, 0.1273], ["C", 0.6667, 0.6667, 0.1273], ["C", 0.8333, 0.0, 0.1273], ["C", 0.6667, 0.1667, 0.1273], ["C", 0.8333, 0.5, 0.1273], ["C", 0.0, 0.8333, 0.1273], ["C", 0.0, 0.3333, 0.1273], ["Si", 0.1667, 0.6667, 0.1697], ["Si", 0.3333, 0.0, 0.1697], ["Si", 0.1667, 0.1667, 0.1697], ["Si", 0.3333, 0.5, 0.1697], ["Si", 0.5, 0.8333, 0.1697], ["Si", 0.5, 0.3333, 0.1697], ["Si", 0.6667, 0.6667, 0.1697], ["Si", 0.8333, 0.0, 0.1697], ["Si", 0.6667, 0.1667, 0.1697], ["Si", 0.8333, 0.5, 0.1697], ["Si", 0.0, 0.8333, 0.1697], ["Si", 0.0, 0.3333, 0.1697], ["C", 1.0, 0.5, 0.1838], ["C", 0.1667, 0.8333, 0.1838], ["C", 0.0, 0.0, 0.1838], ["C", 0.1667, 0.3333, 0.1838], ["C", 0.3333, 0.6667, 0.1838], ["C", 0.3333, 0.1667, 0.1838], ["C", 0.5, 0.5, 0.1838], ["C", 0.6667, 0.8333, 0.1838], ["C", 0.5, 1.0, 0.1838], ["C", 0.6667, 0.3333, 0.1838], ["C", 0.8333, 0.6667, 0.1838], ["C", 0.8333, 0.1667, 0.1838], ["Si", 1.0, 0.5, 0.2263], ["Si", 0.1667, 0.8333, 0.2263], ["Si", 0.0, 0.0, 0.2263], ["Si", 0.1667, 0.3333, 0.2263], ["Si", 0.3333, 0.6667, 0.2263], ["Si", 0.3333, 0.1667, 0.2263], ["Si", 0.5, 0.5, 0.2263], ["Si", 0.6667, 0.8333, 0.2263], ["Si", 0.5, 1.0, 0.2263], ["Si", 0.6667, 0.3333, 0.2263], ["Si", 0.8333, 0.6667, 0.2263], ["Si", 0.8333, 0.1667, 0.2263], ["C", 0.1667, 0.6667, 0.2405], ["C", 0.3333, 0.0, 0.2405], ["C", 0.1667, 0.1667, 0.2405], ["C", 0.3333, 0.5, 0.2405], ["C", 0.5, 0.8333, 0.2405], ["C", 0.5, 0.3333, 0.2405], ["C", 0.6667, 0.6667, 0.2405], ["C", 0.8333, 0.0, 0.2405], ["C", 0.6667, 0.1667, 0.2405], ["C", 0.8333, 0.5, 0.2405], ["C", 0.0, 0.8333, 0.2405], ["C", 0.0, 0.3333, 0.2405], ["H", 0.1667, 0.6667, 0.2645], ["H", 0.3333, 0.0, 0.2645], ["H", 0.1667, 0.1667, 0.2645], ["H", 0.3333, 0.5, 0.2645], ["H", 0.5, 0.8333, 0.2645], ["H", 0.5, 0.3333, 0.2645], ["H", 0.6667, 0.6667, 0.2645], ["H", 0.8333, 0.0, 0.2645], ["H", 0.6667, 0.1667, 0.2645], ["H", 0.8333, 0.5, 0.2645], ["H", 0.0, 0.8333, 0.2645], ["H", 0.0, 0.3333, 0.2645], ["Tm", 0.5898, 0.3164, 0.8162], ["O", 0.8548, 0.6655, 0.6535], ["O", 0.2077, 0.8372, 0.8996], ["O", 0.1687, 0.8276, 0.652], ["O", 0.2179, 0.8281, 0.7097], ["Tm", 0.7281, 0.4766, 0.7452], ["O", 0.8092, 0.2752, 0.9008], ["O", 0.166, 0.8233, 0.962], ["O", 0.5091, 0.049, 0.8997], ["O", 0.3724, 0.5973, 0.856], ["Tm", 0.0183, 0.4246, 0.8841], ["O", 0.8859, 0.6602, 0.7156], ["O", 0.3856, 0.1349, 0.8219], ["O", 0.7686, 0.6602, 0.7726], ["Tm", 0.9614, 0.8384, 0.7462], ["O", 0.8702, 0.4222, 0.7917], ["O", 0.8174, 0.1573, 0.6535], ["O", 0.4323, 0.1381, 0.7032], ["O", 0.4189, 0.9079, 0.767], ["O", 0.2874, 0.3513, 0.7091], ["O", 0.2147, 0.5962, 0.909], ["O", 0.2165, 0.0732, 0.76], ["Tm", 0.6884, 0.1747, 0.9401], ["O", 0.3174, 0.6627, 0.9622], ["O", 0.109, 0.963, 0.851], ["O", 0.8472, 0.1629, 0.9635], ["Tm", 0.8655, 0.0188, 0.6834], ["Tm", 0.6023, 0.6431, 0.8671], ["Tm", 0.5249, 0.9348, 0.8093], ["Tm", 0.3343, 0.5047, 0.9328], ["O", 0.9337, 0.0393, 0.903], ["Tm", 0.8166, 0.8607, 0.9333], ["O", 0.494, 0.0123, 0.9631], ["Tm", 0.422, 0.0991, 0.7498], ["O", 0.0175, 0.2832, 0.7639], ["O", 0.5882, 0.7674, 0.7997], ["Ti", 0.7666, 0.7707, 0.8028], ["O", 0.6868, 0.8355, 0.6555], ["Ti", 0.9486, 0.3418, 0.7322], ["O", 0.5301, 0.4739, 0.829], ["Ti", 0.1145, 0.6551, 0.935], ["O", 0.327, 0.658, 0.6546], ["O", 0.1728, 0.3182, 0.6505], ["Tm", 0.1248, 0.1649, 0.9355], ["O", 0.3075, 0.1571, 0.9629], ["Tm", 0.3322, 0.0334, 0.8661], ["O", 0.821, 0.679, 0.9623], ["Tm", 0.447, 0.336, 0.6818], ["Tm", 0.2383, 0.7089, 0.7495], ["O", 0.4991, 0.0085, 0.6523], ["O", 0.7902, 0.6989, 0.9], ["O", 0.6468, 0.336, 0.6533], ["O", 0.9639, 0.5813, 0.9085], ["Tm", 0.3418, 0.4878, 0.8172], ["Tm", 0.0929, 0.1601, 0.8691], ["Tm", 0.6613, 0.1835, 0.6817], ["Tm", 0.0203, 0.6502, 0.6822], ["O", 0.0101, 0.5147, 0.9631], ["O", 0.506, 0.5125, 0.9051], ["Ti", 0.0379, 0.5881, 0.8044], ["Tm", 0.1644, 0.0592, 0.8072], ["O", 0.6137, 0.853, 0.8769], ["O", 0.77, 0.8426, 0.7196], ["O", 0.3637, 0.8729, 0.8431], ["O", 0.325, 0.1623, 0.65], ["O", 0.082, 0.5245, 0.7186], ["O", 0.019, 0.5874, 0.8458], ["O", 0.8097, 0.7255, 0.8388], ["Tm", 0.414, 0.8401, 0.6852], ["O", 0.0105, 0.9951, 0.6527], ["O", 0.5144, 0.5195, 0.6533], ["O", 0.9878, 0.2415, 0.7055], ["O", 0.6657, 0.3395, 0.9617], ["O", 0.7145, 0.0501, 0.7781], ["O", 0.1822, 0.3444, 0.964], ["Tm", 0.3821, 0.7748, 0.8812], ["O", 0.6254, 0.9938, 0.7063], ["Tm", 0.6704, 0.5135, 0.9332], ["O", 0.2524, 0.1232, 0.9018], ["Tm", 0.8726, 0.2199, 0.8036], ["O", 0.1946, 0.572, 0.7928], ["O", 0.6566, 0.837, 0.9626], ["Tm", 0.7047, 0.669, 0.6854], ["O", 0.9377, 0.2244, 0.8512], ["O", 0.9912, 0.9872, 0.9639], ["O", 0.0471, 0.0135, 0.7116], ["Tm", 0.9815, 0.7431, 0.8734], ["Tm", 0.1988, 0.0017, 0.6811], ["O", 0.1526, 0.3303, 0.9012], ["Tm", 0.6152, 0.8734, 0.745], ["O", 0.6631, 0.1508, 0.8312], ["Tm", 0.1378, 0.2033, 0.7378], ["O", 0.0169, 0.4891, 0.6539], ["O", 0.7726, 0.3175, 0.7227], ["O", 0.5603, 0.2979, 0.7704], ["O", 0.185, 0.2569, 0.8214], ["O", 0.5977, 0.483, 0.7123], ["Tm", 0.1979, 0.4595, 0.6828], ["O", 0.9298, 0.9378, 0.789], ["Tm", 0.7243, 0.0894, 0.8735], ["Tm", 0.3264, 0.0057, 0.9341], ["O", 0.0689, 0.7329, 0.7774], ["O", 0.4085, 0.7095, 0.7232], ["O", 0.5034, 0.5025, 0.9634]]}, "definitions": "The barrier for holes is the channel's valence edge less the insulator's, and that for electrons is the insulator's conduction edge less the channel's. By our own rule, the glass's valence edge passes over one filled level for every 20 anions, which in oxides usually puts it 0.2 to 0.7 eV under the highest, and with nitrogen can put it further. Its conduction edge passes over up to as many empty levels that are spread over fewer than ten atoms.", "run_times": ["r²SCAN and HSE06 on the channel's crystal in our DFT code (8 atoms): 8 s on 16 vCPUs (Intel Xeon).", "melt, quench and vibrations of the glass with PET-MAD, 6 runs (102 atoms): 2,441 to 3,265 s each on 4 vCPUs (AMD EPYC).", "r²SCAN relaxation of the glass in our DFT code, 6 runs (102 atoms): 135 to 993 s each on 16 vCPUs (AMD EPYC, Intel Xeon).", "levels of the glass in our DFT code, once with HSE06 and twice with dielectric-dependent PBE0, 6 runs (102 atoms): 240 to 572 s each on 16 vCPUs (AMD EPYC, Intel Xeon).", "melt and quench of the insulator on the channel with PET-MAD, 10 runs (272 atoms): 594 to 1,373 s each on 16 vCPUs (AMD EPYC, Intel Xeon).", "r²SCAN relaxation of the stack in our DFT code, 10 runs (368 atoms): 253 to 580 s each on 16 vCPUs (Intel Xeon)."]}